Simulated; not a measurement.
{"property": "migration barrier of a dopant or an impurity", "host": "Y2O3", "host_structure": "bixbyite", "guest": "Ar", "defect": "interstitial Ar", "charge": 0, "unpaired_electrons": 0, "choice_of_charge": "Only this charge was tried. It needn't be the stable one at a given Fermi level.", "definition": "The highest point of the lowest path that was found on which the guest can travel without end in at least one direction, counted from the defect's lowest form (a form is a relaxed local minimum), at a fixed charge and spin. As for diffusion in equilibrium, the path needn't pass through that form, though a guest that starts there has to get out of it first. The guest may take a host atom's site while that atom stays beside it (within 3.3 Å for the lowest form, unless the path has a lower one, and about 4.7 Å on the way, or 0.3 Å more in the larger cell). It leaves out the energy to form the defect, and any trapping at others.", "method": "Plane-wave PAW DFT in our DFT code, on the host's r²SCAN lattice, with the supercell fixed and all atoms free. Forms were relaxed from many starts and joined by climbing-image elastic bands, in r²SCAN at 420 eV, in 80 sites with one mean-value k-point. The search then went on from its low forms and hops in 320 sites with the Γ point. In all it took 83 relaxations and 32 bands in r²SCAN. r²SCAN's barrier is from single points on the deciding structures, at 520 eV with one mean-value k-point. HSE06's adds to each of those the change from r²SCAN to HSE06 in the 80-site cell, where both relaxed the forms and the bands. HSE06 had no search of its own. The barrier has no spin polarisation. Single points at 420 eV, with the searches' k-points, then tested the lowest form and the highest saddle against r²SCAN's triplet and, if that lay under 2.5 eV above, against a start with opposite spins. Warnings about magnetism can come from those. There is no zero-point, thermal, spin–orbit or added dispersion term.", "known_errors": "Against measured barriers of interstitials, r²SCAN missed 13 in covalent semiconductors, mostly silicon, by 0.11 eV on average (at worst 0.75 too low); 5 of H, Li and He in TiO₂, SnO₂ and In₂O₃ by 0.42 eV on average (at worst 1.15 too low); and 10 loosely measured ones, most in nitrides, by 0.43 eV on average (at worst 1.15 too low). HSE06 did about as well. None was of a halogen or in HfO₂, ZrO₂ or Al₂O₃, and a measured barrier can include trapping or be along a harder direction. The search can miss a lower form or path. A second one, with other random starts and twice the effort, moved 3 of 97 barriers by over 0.1 eV. VASP, on the same structures, came within 0.02 eV of 18 r²SCAN barriers of closed-shell defects in hosts with a gap, on average, and 0.11 at worst.", "migration_barrier_eV": {"r2SCAN": 1.82, "HSE06": 1.8}, "r2SCAN_barrier_is_for_travel": "in all three dimensions", "directions": {"about": "These are r²SCAN's as relaxed, and those by extent count from form A. Directions and planes are in the conventional cell, and stand for their equivalents, which together may span more dimensions than one path does. All but the lowest had a lighter search, and so are upper bounds.", "r2SCAN_barriers_by_extent_of_travel_eV": {"in all three dimensions": 1.82}}, "path": {"about": "Structures and energies here are r²SCAN's as relaxed, before the final single points, and energies count from form A. A letter stands for all of a form's copies by symmetry, and a hop may be taken either way. Up to five of the lowest forms are listed, with those on the path. Other atoms than those named may lie well off their sites.", "forms": {"A": {"r2SCAN_energy_eV": 0.0, "is": "Ar between the sites. Nearest to the guest are 6 O at 2.57 to 2.62 Å and 4 Y at 2.60 to 2.66 Å."}, "B": {"r2SCAN_energy_eV": 0.63, "is": "Ar 0.9 Å from a site of O, with a displaced O atom 2.7 Å from it. Nearest to the guest are 2 Y at 2.52 to 2.54 Å, 8 O at 2.74 to 3.07 Å and 1 Y at 2.92 Å."}, "C": {"r2SCAN_energy_eV": 0.74, "is": "Ar between the sites, with a displaced O atom 3.0 Å from it. Nearest to the guest are 2 Y at 2.53 Å, 7 O at 2.75 to 2.96 Å and 1 Y at 3.14 Å."}}, "hops": [{"hop": 1, "between": ["A", "A"], "largest_moves": "Ar by 3.8 Å", "r2SCAN_energies_along_it_eV": [0.0, 0.38, 1.22, 1.69, 1.82, 1.72, 1.16, 0.37, 0.0], "is_the_highest": true}], "a_sequence_of_hops_that_repeats": [1], "at_the_highest_saddle": "Nearest to the guest are 4 O at 2.32 to 2.50 Å, 5 Y at 2.57 to 2.76 Å and 2 O at 2.70 Å."}, "r2SCAN_as_relaxed_by_sites_in_the_supercell_eV": {"80": 1.79, "320": 1.82, "80, for the larger cell's form and saddle": 1.79}, "structures": {"about": "The cells are the host's r²SCAN ones. The atoms are those within 4.5 Å of the guest, in Å from it, as r²SCAN relaxed them. The saddle needn't lie beside the lowest form.", "space_group": "Ia-3 (206)", "conventional_cell_ang": [[10.609, 0.0, 0.0], [0.0, 10.609, 0.0], [0.0, 0.0, 10.609]], "supercell_ang": [[-10.609, 10.609, 10.609], [10.609, -10.609, 10.609], [10.609, 10.609, -10.609]], "lowest_form": ["Ar 0.00 0.00 0.00", "O 2.52 -0.51 0.04", "O -0.04 2.52 0.50", "O -0.51 -0.04 -2.52", "Y 1.63 1.28 1.56", "Y 1.28 -1.56 -1.64", "Y -1.57 1.64 -1.28", "O -0.05 0.06 2.62", "O 0.06 -2.62 0.05", "O -2.62 -0.05 -0.06", "Y -1.54 -1.53 1.53", "O 2.82 2.45 0.00", "O 2.45 0.00 -2.82", "O 0.00 2.82 -2.45", "O 2.83 -0.05 2.96", "O -0.06 -2.96 -2.84", "O -2.97 2.84 0.05", "O -0.42 -2.84 2.95", "O -2.96 -0.42 2.83", "O -2.84 -2.96 0.42", "Y 3.86 0.82 -1.19", "Y 1.18 3.86 -0.82", "Y 0.82 1.19 -3.87", "Y 1.20 -1.44 3.78", "Y -3.78 1.20 1.44", "Y -1.44 -3.78 -1.20", "Y 3.88 -1.46 1.46", "Y -1.46 3.88 1.46", "Y -1.46 -1.46 -3.89", "Y -1.46 0.87 4.13", "Y 0.87 -4.13 1.45", "Y -4.13 -1.46 -0.87"], "highest_saddle": ["Ar 0.00 0.00 0.00", "O -1.31 1.21 -1.48", "O 1.31 -1.20 -1.48", "O -1.34 -1.69 1.27", "O 1.35 1.69 1.27", "Y 0.00 0.00 2.57", "O -1.64 1.37 1.65", "O 1.64 -1.37 1.65", "Y -2.75 0.02 0.14", "Y 2.75 -0.02 0.14", "Y 0.38 -2.73 0.11", "Y -0.38 2.73 0.11", "Y 0.00 0.00 -2.99", "O -1.24 -3.82 -0.94", "O 1.25 3.82 -0.94", "O -3.69 -1.37 -1.37", "O 3.69 1.37 -1.37", "O -1.61 -1.38 -3.72", "O 1.61 1.38 -3.72", "O -1.17 -1.05 4.10", "O 1.17 1.05 4.10", "Y -2.71 2.35 -2.59", "Y 2.71 -2.35 -2.59", "O -4.07 1.49 -0.92", "O 4.07 -1.49 -0.92"]}, "warnings_in_any_run_including_those_set_aside": {"cutoff_below_recommended": "The cutoff of 420 eV is below the recommended 510 eV.", "neb_end_point": "The last end point is at least 0.700 eV higher than another geometry on the same side of the energy maximum, so the barrier from this end point is underestimated.", "lost_moment": "An atom or the cell lost its initial magnetic moment."}, "run_times": ["a first look at one charge, with several r²SCAN relaxations side by side, in our DFT code (81 atoms): 211 s on 16 vCPUs (AMD EPYC).", "a stretch of the search, which is many r²SCAN relaxations and elastic bands, in our DFT code, 2 runs (81 to 321 atoms): 2,665 to 4,289 s each on 16 vCPUs (AMD EPYC).", "r²SCAN single point, in our DFT code, 2 runs (81 atoms): 23 to 24 s each on 16 vCPUs (AMD EPYC).", "r²SCAN single point, at the higher cutoff and on the finer mesh, in our DFT code, 2 runs (321 atoms): 153 to 210 s each on 16 vCPUs (AMD EPYC).", "relaxations in r²SCAN and then in HSE06, in our DFT code (81 atoms): 124 s on 16 vCPUs (AMD EPYC).", "elastic bands in r²SCAN and then in HSE06, with their ends' relaxations, in our DFT code (81 atoms): 596 s on 16 vCPUs (AMD EPYC).", "HSE06 single point, in our DFT code (81 atoms): 105 s on 16 vCPUs (AMD EPYC).", "r²SCAN single points that test a closed shell against spin-polarised states, in our DFT code, 3 runs (81 to 321 atoms): 65 to 445 s each on 16 vCPUs (AMD EPYC)."]}